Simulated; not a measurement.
{"formula": "Fe2HfSb", "space_group": "Fm-3m", "property": "optical response and colour of a metal", "method": {"name": "r²SCAN", "program": "dft", "known_error": "In our tests on 21 metals, its reflectance near 633 nm missed the measured one by 4 percentage points in the median, but by 19 to 28 in copper, TiN and AuAl₂, and in an earlier test by 38 in VN."}, "notes": ["The spectrum is that of independent particles, without local fields or spin–orbit coupling. The free electrons' damping isn't calculated, but taken as 0.1 eV. The transitions between bands are smeared by 0.1 eV, and their lifetimes, which would smooth peaks and dips, are left out.", "A reflectance is a flat surface's at normal incidence, and the colour is that of its mirror reflection in daylight. They and ε are means over polarisations. The film is free-standing and has that mean ε, and the sunlight is AM1.5G. The sphere is far smaller than the wavelength, and a value for a range is a mean over photon energy. The dip is the lowest clear local minimum from 390 to 750 nm, and its place is only rough.", "These are the figures of the magnetic order that is given, and can change much with that order. The plasma energy and colour can be far off if the moments are false. Its magnetic order, with its orbitals, has less symmetry than the structure, and so adds to any difference between polarisations. Domains, or warmth, would average that part out.", "The lowest plasmon is taken as the first energy at which ε₁ rises through zero with an ε₂ under 2, or under 5 if that zero is sharp. The strongest peak of energy loss can lie far higher. Over 8 eV ε₁ often grazes zero, so the plasmon can be many eV wide, and another zero could have counted. Its energy hasn't been tested against measurement.", "The remaining notes are on the crystal's structure and ground state.", "r²SCAN puts the magnetic metals Cr, Fe and Co too low in energy beside many of their compounds, so one that has been made can seem unstable, most of all where that element is among its competing phases.", "r²SCAN can give a metal moments that are too large, or that the real one lacks, and can choose the wrong order."], "caution": "The crystal's structure or ground state is in some doubt; see the notes after the results.", "structure": {"cell": {"a": 6.233}, "sites": [["Fe", "8c", 0.25, 0.25, 0.25], ["Hf", "4a", 0, 0, 0], ["Sb", "4b", 0.5, 0.5, 0.5]], "relaxed_in": "r²SCAN", "starting_structure": "a calculated one from the Alexandria database"}, "values": {"unscreened_plasma_energy_of_free_electrons_eV": 3.43, "polarisation_of_plasmon_and_onset": "in the direction in which the crystal conducts best", "lowest_plasmon_eV": 19.44, "interband_onset_eV": null, "reflectance_percent": {"450 nm": 44, "550 nm": 42, "633 nm": 42, "650 nm": 42}, "permittivity_at_633_nm": {"ε1": 11, "ε2": 14}, "dip_in_reflectance": {"wavelength_nm": 500, "reflectance_percent": 41}, "interband_ε2": {"0.5 eV": 30, "0.75 eV": 26, "1 eV": 22, "1.25 eV": 19, "1.5 eV": 17, "2 eV": 14, "3 eV": 21, "5 eV": 12}, "colour_CIELAB": {"L*": 71, "a*": 2, "b*": -2, "C*": 3}, "sunlight_absorbed_by_an_opaque_piece_percent": 51, "daylight_through_a_10_nm_film_percent": 29, "width_of_hyperbolic_range_eV": null, "absorption_of_a_small_sphere_in_water_um2_per_um3": {"400 to 700 nm": 9.1, "700 to 1350 nm": 5.6}, "mean_interband_ε2_from_800_to_2500_nm": 22}, "ground_state": {"method": "r²SCAN", "program": "dft", "energy_above_hull_meV_per_atom": 219, "magnetic_order": "antiferromagnetic"}, "notes_on_the_results": {"notes": ["The free electrons' plasma energy is 3.43 eV (4.1 along a, 4.1 along b and 1.2 along c). The plasmon is given for light polarised in the direction in which the crystal conducts best. That polarisation's ε₁ first rises through zero at 1.15 eV, but with an ε₂ of 21 that is too damped to count as a plasmon. The lowest zero that is sharp, or has little loss, is the plasmon at 19.44 eV.", "Up to 8 eV, the mean ε₂ of the transitions between bands has a local peak of 22 at 3.5 eV. For light polarised in the direction in which the crystal conducts best, the ε₂ of the transitions between bands is already over 1 at 0.3 eV, the lowest energy that is looked at, so no onset is given. A clear window, in which it stays under 1 just above the plasmon, is looked for only where the plasmon lies under 5 eV.", "At 633 nm, by axis, ε is 6.8 + 11i along a, 6.8 + 11i along b and 18 + 20i along c. Depending on the polarisation, the reflectance runs from 39 to 49%, a contrast of 11 points by the unrounded values.", "The absorption of a small sphere of it in water has no strong, clear peak between 0.5 and 5 eV, but rises to 42 μm² per μm³ by 5 eV. The sphere's plasmon needs ε₁ near −3.5 and a small ε₂.", "From 0.3 eV, the lowest energy that is looked at, to 1.14 eV, ε₁ is negative for one polarisation and positive for another, and that is the widest of several such stretches. But to count as hyperbolic it has to be larger in size than ε₂ in both, and no such range is 0.05 eV wide. Within that stretch it comes nearest at 0.46 eV, where ε is −45 + 56i along a and 17 + 21i along c.", "The order of its spins splits polarisations that the structure makes alike, so its contrast between polarisations and any hyperbolic range may owe something to that order, and aren't given as values.", "The remaining notes are on the crystal's structure and ground state.", "Another structure of this formula, one built by analogy with a form of Ni₂HfSb, in space group P6_3/mmc, lies 26 meV per atom below the crystal.", "In its magnetic order, a distortion strains the crystal by up to 2.2%, which is averaged out in the structure that is given."]}, "run_times": {"this_property": ["r²SCAN single point with independent-particle optics (8 atoms, 720 k-points, 180-point k-mesh for the optics, 142 bands, k·p interpolation between the k-points, spin-polarised): 5.8 min on 4 vCPUs (Intel Xeon)."]}}